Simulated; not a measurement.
{"formula": "Y2MgNi2", "space_group": "Cmmm", "property": "relaxed structure and formation energy", "method": {"name": "r²SCAN", "program": "dft", "known_error": "On alloys and other crystals with few anions or none in our tests, it missed measured formation enthalpies by 0.05 eV per atom and volumes by 1.5% on average. Its competing phases and elements may have used any of our builds. Put on one zero, their energies agreed within 0.13 meV per atom in nine of ten, but about one magnetic run in fifty ended in another state."}, "notes": ["A learned potential took the relaxation's first steps, and DFT finished it. No distortion of lower symmetry was looked for, except any that an order of spins or orbitals brings, so the crystal may be unstable against one.", "The hull is built from a list of measured and predicted phases of these elements, in the same method. Most of those were relaxed by a learned potential and then loosely by DFT, which in a few left the potential's cell as it was.", "In our tests the cohesive energies of 22 transition metals missed by 0.4 eV per atom on average, and a compound carries its elements' errors in proportion.", "The states at the Fermi level are averaged over about 0.1 eV.", "The formation energy is relative to hcp Y (ferromagnetic in r²SCAN, unlike the real metal; the moments lower that metal by about 40 meV per Y atom), hcp Mg and ferromagnetic fcc Ni."], "values": {"formation_energy_eV_per_atom": -0.334, "energy_above_hull_meV_per_atom": 0, "cohesive_energy_eV_per_atom": 4.19, "band_gap_eV": 0.0, "states_at_fermi_level_per_eV_per_atom": 0.69, "unenhanced_sommerfeld_coefficient_mJ_per_K2_per_mol_of_atoms": 1.64, "density_g_per_cm3": 5.09, "volume_Å3_per_atom": 20.86, "magnetic_order": "none", "dimensions_of_bonding": 3, "is_polar": false, "nearest_neighbours_Å": {"Ni–Ni": 2.41, "Y–Ni": 2.82, "Mg–Ni": 2.91}, "neighbours": {"Y": "6 Ni (4 at 2.82 and 2 at 2.93 Å), 4 Mg at 3.38 Å and 4 Y at 3.69 Å", "Mg": "2 Ni at 2.91 Å (180° apart), 8 Y at 3.38 Å and 2 Mg at 3.69 Å", "Ni": "2 Ni at 2.41 Å (108° apart), 6 Y (4 at 2.82 and 2 at 2.93 Å) and 1 Mg at 2.91 Å"}, "lowest_mixture_of_other_formulas": [{"formula": "YMgNi", "space_group": "Cmcm", "share_of_atoms": 0.6, "formation_energy_eV_per_atom": -0.289, "structure_is_by_analogy": true}, {"formula": "YNi", "space_group": "Pnma", "share_of_atoms": 0.4, "formation_energy_eV_per_atom": -0.374, "structure_is_from": "the Materials Project"}], "energy_above_that_mixture_meV_per_atom": -11}, "structure": {"cell": {"a": 3.906, "b": 14.468, "c": 3.692}, "sites": [["Y", "4i", 0, 0.1416, 0], ["Mg", "2c", 0.5, 0, 0.5], ["Ni", "4j", 0, 0.2989, 0.5]], "relaxed_in": "r²SCAN", "before_relaxation": {"source": "a calculated one from the Alexandria database", "space_group": "Cmmm", "cell": {"a": 3.986, "b": 14.362, "c": 3.683}, "sites": [["Y", "4i", 0, 0.1412, 0], ["Mg", "2c", 0.5, 0, 0.5], ["Ni", "4j", 0, 0.3005, 0.5]]}}, "notes_on_the_results": {"notes": ["Another structure of this formula, one from the Materials Project in space group P4/mbm, lies 16 meV per atom above the crystal.", "No lower state came from starting with parallel or opposed spins."]}, "run_times": {"relaxation_and_ground_state": ["The learned potential PET-OMat, first guess at the structure, which DFT may not use (5 atoms): 9 s on 4 vCPUs (AMD EPYC).", "r²SCAN single point, 11 runs: from 6 s (5 atoms, 336 k-points, light settings) to 25 s (10 atoms, 160 k-points, spin-polarised, light settings) on 4 vCPUs (AMD EPYC), summing to 2.5 min.", "r²SCAN single point (10 atoms, 168 k-points, spin-polarised, light settings): 11 s on 16 vCPUs (AMD EPYC).", "r²SCAN relaxation (5 atoms, 384 k-points, 6 steps): 19 s on 4 vCPUs (AMD EPYC).", "r²SCAN relaxation (5 atoms, 880 k-points, 5 steps): 11 s on 16 vCPUs (AMD EPYC).", "r²SCAN single point with band energies (5 atoms, 448 k-points, bands at 351 k-points): 15 s on 4 vCPUs (AMD EPYC).", "Together these used 19 vCPU-minutes."]}}